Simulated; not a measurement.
{"property": "capture of carriers at a defect's level", "host": "α-Al₂O₃", "formula": "Al2O3", "space_group": "R-3c", "defect": "Cl on a site of O next to Hf on a site of Al", "symbol": "Cl_O–Hf_Al", "level": "(+1/0)", "method": "Every value is calculated by DFT, and not measured, in our plane-wave PAW DFT code. Each is under its method's name: the screened hybrid HSE06; DD-r²SCAN, which is r²SCAN with a share of 1/ε∞ = 0.322 of unscreened exact exchange; the middle-range hybrid HISS; or plain r²SCAN, whose gap is too narrow. The cell has 190 sites, on r²SCAN's lattice, with one mean-value k-point and smooth cutoffs centred on 510 eV (HSE06 and HISS) and 540 eV (DD-r²SCAN and r²SCAN). Each charge's start came from a search of many sites, shapes and spins in r²SCAN and HSE06, on an earlier build. HSE06 relaxed those starts. To find two states that a downhill path joins, one charge's structure is then given the other charge and relaxed. Each method relaxed both states at those spins, and followed each along the line through the minima, with closed shells kept unpolarised. Lower electronic states were searched for at both minima's structures, and not at the other points. The points take a looser SCF tolerance than the default, which moved a test's energy by under 0.2 meV. Where the carrier leaves its orbital on the defect, the difference of the two curves is extended as a straight line. Levels have Kumagai and Oba's correction (Phys. Rev. B 89, 195205), and count from that method's own band edges. The ions beyond the cell are added, as a second vibration that a point charge displaces, to the relaxation energies, Huang–Rhys factors, light, barriers and cross-sections. Cross-sections follow Alkauskas, Yan and Van de Walle (Phys. Rev. B 90, 075202), on each method's anharmonic curves. All take HSE06's electron–phonon coupling with the bands within 26 meV of the edge, uncorrected for the cell's charge, and a point charge's Sommerfeld factor at HSE06's harmonic mean mass. That analysis is by our own code. There is no spin–orbit coupling, dispersion term, vibrational entropy or narrowing of the gap by vibrations.", "lab_check": {"result": "This kind missed most of the marks that were set before it was compared with measurements. Only its levels passed. The figures are HSE06's, mostly for Si, Ge and GaN, and no gate oxide or silicon nitride was checked.", "levels": "Passed in HSE06 and DD-r²SCAN, and missed in the other two. 55 of 57 were found, and missed by 0.13 eV on average (10% of the gap), and by up to 0.67. DD-r²SCAN's missed by 0.13, HISS's by 0.18 and r²SCAN's by 0.28. Differences within a host missed by 0.14 eV, which is 90% of their mean size, though those over 0.2 eV had the right sign in 93% of pairs. The only three in oxides (Ga₂O₃ and ZnO) were all about 0.4 eV too shallow (34 to 71% of their depth). HSE06's gaps of GaN and AlN are 8% too narrow, and the other hybrids' 5 to 16% too wide. Oxides' gaps may be further off.", "relaxation_energies": "Missed. 20 were too large by 0.17 eV on average (53% of the measured mean), as an offset and not a factor, and the other hybrids' were larger still. In GaN about 0.07 eV of that comes from how the measured ones are defined. Changes within a host were good to 28%, and those over 0.1 eV had the right sign in 96% of pairs. Ten phonon energies were 37% too low, largely as they leave out the ions beyond the cell.", "light": "Missed. All 16 energies were too low, by 0.45 eV on average (17%; DD-r²SCAN's missed by 12% and HISS's by 11%) and by up to 1.3 in ZnO, though changes over 0.2 eV within a host all had the right sign. Ten widths in GaN were within 11% on average, but their order was unreliable.", "cross_sections": "Missed badly. 30 of 44 got a value. The 16 that release under three times their relaxation energy were off by a median factor of 10, and by up to 10⁵. The other 14 were off by a median factor of about 6,000, and by up to 10¹⁰ or more, nearly all too low, as were all 7 at attractive centres.", "barriers": "Missed. The cross-sections' own had a value for only 11, which missed by 0.02 eV on average, or as much as their size. Of the 16 classical barriers on the curves, 8 were under 0.1 eV, and the rest were 0.12 to 2.3 eV. So a high barrier or a small cross-section here doesn't show that the real capture is slow."}, "known_error": "A random sample, of 69 levels of 25 defects, was repeated in HSE06 in a cell about twice as large, at one k-point. In gaps over 2 eV the levels moved by 0.3% of the gap on average, the relaxation energies by 1.5% of their mean and the barriers by 5% of theirs. In narrower gaps those were 1.3%, 7% and 27%, the last mostly in a few cases. Cross-sections typically moved under twofold, but at worst by over 10⁵ (in Ge). By the later, fuller set of those repeats, about one in nine distances between the minima, and one in seven Huang–Rhys factors, moved by 10% or more. Searching 26 crossings in all coordinates changed their barriers by about 20% of their mean, and lowered 5 by over 0.1 eV. In a small cell, VASP's HSE06 repeated 172 sums of the two relaxation energies to 0.3% of their mean in the wider gaps, and to 0.5% in the narrower. In one more it ended in another electronic state, and was 55% higher. A barrier that rests on an extended curve is rough. Searching 61 defects again, with three times the random moves, found a lower state at 7 of their 183 stable charges (4%).", "definitions": "Q is the mass-weighted distance along the straight line from the higher charge's minimum (x = 0) to the lower's (x = 1). A charge's relaxation energy is its energy at the other's structure above its own minimum. Its phonon energy is from the cell's curvature along Q about that minimum, and its Huang–Rhys factor counts the phonons in its relaxation. A barrier on the curves is the least classical energy at which the two states meet, with the carrier at its band's edge. Tunnelling or a crossing off the line can make a real activation energy far lower, and a repulsive centre's field adds to it. Marcus's is (released − λ)²/4λ, for the mean relaxation energy λ, where the two are within twofold. A capture is inverted if it releases more than the final charge's relaxation energy. Light's energies are vertical ones, between the level and that band's edge. They're given where they lie in the gap and both charges keep the carrier on the defect, and don't show that it glows. A width is at half height, for a Gaussian. It takes one vibration along the line for all those in the cell, and so is narrower than they would give wherever soft and stiff ones both take part. A cross-section is for direct capture by many phonons alone, into one final structure, and is the coefficient over √(3kT/m), with the density-of-states mass. It leaves out capture through excited or hydrogen-like states, other vibrations, Auger capture and light, so a real one can be far larger. The carrier is taken to be in its band, though many oxides trap holes by themselves. A host's atom between the sites, with an empty site beside it, has sometimes just swung aside by about 1 Å, with its bonds whole. A small v is a vacancy.", "notes_with_values_in_HSE06_unless_they_name_another_method": ["Some of these results are doubtful; see the notes after them."], "band_gap_eV": {"HSE06": 8.11, "DD-r²SCAN": 10.15, "HISS": 9.45, "r²SCAN": 7.15}, "level_above_valence_band_eV": {"HSE06": 7.64, "DD-r²SCAN": 8.89, "HISS": 8.44, "r²SCAN": 6.76}, "distance_between_the_minima_u½Å": {"HSE06": 1.78, "DD-r²SCAN": 1.7, "HISS": 1.62, "r²SCAN": 4.08}, "longest_move_of_an_atom_Å": {"HSE06": 0.11, "DD-r²SCAN": 0.1, "HISS": 0.1, "r²SCAN": 0.24}, "part_of_each_relaxation_energy_from_ions_beyond_the_cell_eV": 0.39, "states": [{"charge": 1, "net_spin_μB": 1, "structure_in_HSE06": "One Cl lies on a 4-fold site of O, with 3 Al at 2.13 to 2.27 Å, 1 Hf at 2.37 Å and 6 O at 2.64 to 2.74 Å. One Hf lies on a 6-fold site of Al, with 5 O at 2.00 to 2.23 Å and 1 Cl at 2.37 Å. Those two atoms are 2.37 Å apart.", "relaxation_energy_eV": {"HSE06": 1.01, "DD-r²SCAN": 1.06, "HISS": 1.05, "r²SCAN": 1.39}, "phonon_energy_meV": {"HSE06": 40, "DD-r²SCAN": 44, "HISS": 46, "r²SCAN": 26}, "Huang_Rhys_factor": {"HSE06": 19.0, "DD-r²SCAN": 19.0, "HISS": 18.0, "r²SCAN": 42.0}}, {"charge": 0, "net_spin_μB": 0, "structure_in_HSE06": "One Cl lies on a 4-fold site of O, with 3 Al at 2.11 to 2.24 Å, 1 Hf at 2.30 Å and 3 O at 2.62 to 2.71 Å. One Hf lies on a 6-fold site of Al, with 5 O at 2.02 to 2.25 Å and 1 Cl at 2.30 Å. Those two atoms are 2.30 Å apart.", "relaxation_energy_eV": {"HSE06": 0.98, "DD-r²SCAN": 1.07, "HISS": 1.03, "r²SCAN": 1.0}, "phonon_energy_meV": {"HSE06": 41, "DD-r²SCAN": 44, "HISS": 46, "r²SCAN": 27}, "Huang_Rhys_factor": {"HSE06": 18.0, "DD-r²SCAN": 19.0, "HISS": 17.0, "r²SCAN": 26.0}}], "electron_capture": {"reaction": "Cl_O–Hf_Al(+1) + e⁻ → Cl_O–Hf_Al(0)", "centre": "attractive", "energy_released_eV": {"HSE06": 0.47, "DD-r²SCAN": 1.26, "HISS": 1.01, "r²SCAN": 0.39}, "barrier_rests_on_an_extended_curve_in": "r²SCAN", "barrier_on_the_curves_eV": {"HSE06": 0.07, "DD-r²SCAN": 0.01, "HISS": 0.0}, "Marcus's_barrier_eV": {"HSE06": 0.07, "DD-r²SCAN": 0.01, "HISS": 0.0, "r²SCAN": 0.14}, "emitted_light_eV": {"DD-r²SCAN": 0.2}, "absorbed_light_that_frees_the_carrier_eV": {"HSE06": 1.49, "DD-r²SCAN": 2.32, "HISS": 2.06, "r²SCAN": 1.77}, "doubts_on_the_cross_section": "An attractive centre often captures much faster through its hydrogen-like states.", "direct_multiphonon_cross_section_at_300_K_cm²": {"HSE06": 2.7e-15, "DD-r²SCAN": 1.9e-14, "HISS": 2.1e-14, "r²SCAN": 8.6e-17}, "its_range_among_the_hybrids_in_decades": 0.9, "in_HSE06": {"coupling_eV_per_u½Å": 0.026, "coupling_taken_at": "Cl_O–Hf_Al(0)", "Sommerfeld_factor_at_300_K": 10.0, "coefficient_at_300_K_cm³_per_s": 5e-08, "cross_section_cm²": {"150 K": 4.2e-15, "450 K": 2.2e-15}, "its_activation_energy_near_300_K_eV": -0.01}}, "hole_capture": {"reaction": "Cl_O–Hf_Al(0) + h⁺ → Cl_O–Hf_Al(+1)", "centre": "neutral", "energy_released_eV": {"HSE06": 7.64, "DD-r²SCAN": 8.89, "HISS": 8.44, "r²SCAN": 6.76}, "barrier_on_the_curves_eV": {"HSE06": "over 2.5", "DD-r²SCAN": "over 2.5", "HISS": "over 2.5", "r²SCAN": "over 2.5"}, "Marcus's_barrier_eV": {"HSE06": "over 2.5", "DD-r²SCAN": "over 2.5", "HISS": "over 2.5", "r²SCAN": "over 2.5"}, "emitted_light_eV": {"HSE06": 6.63, "DD-r²SCAN": 7.83, "HISS": 7.38, "r²SCAN": 5.38}, "its_width_at_0_K_eV": {"HSE06": 0.61, "DD-r²SCAN": 0.63, "HISS": 0.63, "r²SCAN": 0.59}, "absorbed_light_that_frees_the_carrier_eV": {"DD-r²SCAN": 9.95}, "doubts_on_the_cross_section": "In HSE06 the capture releases over three times its relaxation energy, where one vibration gives far too little, and other routes usually take over.", "direct_multiphonon_cross_section_at_300_K_cm²": {"HSE06": "under 1e-24", "DD-r²SCAN": "under 1e-24", "HISS": "under 1e-24", "r²SCAN": "under 1e-24"}, "in_HSE06": {"coupling_eV_per_u½Å": 0.01, "coupling_taken_at": "Cl_O–Hf_Al(+1)", "Sommerfeld_factor_at_300_K": 1.0}}, "agreement_between_methods": {"the_level_lies": {"in the gap's upper half": "HSE06, DD-r²SCAN, HISS and r²SCAN"}, "the_lower_barrier_on_the_curves_is": {"the electron's": "HSE06, DD-r²SCAN, HISS and r²SCAN"}, "the_electron's_capture_is": {"not inverted": "HSE06, HISS and r²SCAN", "inverted": "DD-r²SCAN"}, "the_hole's_capture_is": {"inverted": "HSE06, DD-r²SCAN, HISS and r²SCAN"}, "range_of_λ_among_the_hybrids_as_percent_of_its_mean": 6}, "atoms_in_HSE06": {"orbital_that_takes_the_carrier": "By Löwdin's projections at x = 0.5 and one k-point, which can make like atoms differ, it has 79% on Hf1 (mostly d), and 1% on the half of the atoms that is furthest from the defect.", "bonds_and_near_distances_that_change_most_Å_from_+1_to_0": ["O2–Hf1 2.012 → 2.100", "O3–Hf1 2.078 → 2.155", "Cl1–Hf1 2.369 → 2.302", "Al4–O1 1.895 → 1.842", "Al1–O6 2.040 → 2.088", "O3–Al5 1.888 → 1.843"], "columns": "atom | place at x = 0, in Å from the defect's middle | move to x = 1, in Å | moments at x = 0 and 1, in μB | Bader charges likewise", "nearest_atoms": ["Cl1 | -0.46 -0.73 0.81 | -0.01 0.00 0.04 | 0.07 0.00 | -0.92 -1.07", "Hf1 | 0.46 0.73 -0.81 | 0.01 -0.07 0.08 | 0.63 0.00 | 2.20 1.76", "O1 | 1.17 -1.01 -1.51 | 0.00 -0.03 -0.07 | 0.01 0.00 | -1.62 -1.65", "O2 | 1.41 2.38 -1.45 | 0.01 0.00 -0.01 | 0.05 0.00 | -1.65 -1.69", "O3 | -1.52 0.85 -1.46 | -0.03 0.03 -0.04 | 0.05 0.00 | -1.65 -1.68", "Al1 | -2.37 -0.68 1.75 | -0.02 -0.01 -0.03 | 0.01 0.00 | 2.57 2.55", "Al2 | 0.46 -2.36 -0.27 | 0.01 0.06 -0.01 | 0.01 0.00 | 2.58 2.57", "O4 | 1.88 0.82 0.83 | 0.04 0.05 0.08 | 0.03 0.00 | -1.65 -1.68", "O5 | -0.41 1.99 0.80 | 0.00 0.03 0.03 | 0.00 0.00 | -1.65 -1.67", "Al3 | 0.37 0.85 2.22 | 0.01 0.01 -0.01 | 0.01 0.00 | 2.58 2.58", "O6 | -1.35 0.61 2.95 | 0.01 0.01 0.02 | 0.00 0.00 | -1.71 -1.71", "Al4 | 0.35 -2.06 -2.86 | 0.00 0.01 -0.02 | 0.00 0.00 | 2.59 2.59", "Al5 | -2.08 2.10 -2.75 | 0.00 0.00 -0.01 | 0.01 0.00 | 2.59 2.58"]}, "curves_in_HSE06": {"columns": "x | Q in u½Å | the cell's energy in eV above its own minimum, of Cl_O–Hf_Al(+1) | of Cl_O–Hf_Al(0). Brackets mark a point that the curve leaves out, as one charge's electrons are changing their state there or before it, and a dash one that wasn't obtained.", "points": ["-2.19 | -3.91 | 2.610 | –", "-1.56 | -2.78 | 1.374 | –", "-1.00 | -1.78 | 0.589 | (1.650)", "-0.48 | -0.85 | 0.137 | (1.088)", "0.00 | 0.00 | 0.000 | 0.584", "0.25 | 0.45 | 0.038 | 0.342", "0.50 | 0.89 | 0.154 | 0.155", "0.75 | 1.34 | 0.348 | 0.039", "1.00 | 1.78 | 0.620 | 0.000", "1.47 | 2.62 | 1.348 | 0.142", "1.97 | 3.51 | 2.413 | 0.602", "2.48 | 4.41 | 3.813 | 1.401", "3.01 | 5.36 | 5.618 | 2.601"]}, "host_crystal": {"primitive_cell_Å": ["-4.7596 0.0000 0.0000", "2.3798 -4.1219 0.0000", "-2.3798 1.3740 4.3321"], "supercell_matrix": [[-2, -3, -1], [0, 2, -1], [3, 0, -1]], "nearest_image_Å": 12.7, "means_over_directions_in_r²SCAN": {"optical_permittivity": 3.1, "static_permittivity": 10.1, "mean_longitudinal_optical_phonon_meV": 108}, "masses_of_one_band_and_valley_in_HSE06": {"electron": {"density_of_states": 0.38, "harmonic_mean": 0.38}, "hole": {"density_of_states": 2.1, "harmonic_mean": 0.9}}}, "notes_on_the_results": {"notes_with_values_in_HSE06_unless_they_name_another_method": ["This Cl_O–Hf_Al(0) lies 1.34 eV above the lowest that was found at that charge, which is no longer the defect as it's named. The level between the two charges' lowest states is at 6.31 eV from the valence band's edge.", "At its own structure Cl_O–Hf_Al(0) has a lower electronic state than the one whose values are given: by 0.42 eV in HSE06 (net spin 2 μB), 0.51 eV in DD-r²SCAN (net spin 2 μB), 0.44 eV in HISS (net spin 2 μB) and 0.18 eV in r²SCAN (net spin 2 μB).", "At the other charge's structure Cl_O–Hf_Al(0) has a lower electronic state than the one whose values are given: by 0.54 eV in HSE06 (net spin 2 μB), 0.69 eV in DD-r²SCAN (net spin 2 μB), 0.57 eV in HISS (net spin 2 μB) and 0.51 eV in r²SCAN (net spin 2 μB).", "In r²SCAN the carrier changes its orbital on the defect between the minima. The curves keep to one orbital, so barriers beyond that change are less sure."]}, "run_times": ["HSE06 relaxation and search for lower electronic states in our DFT code, 4 runs (190 atoms): 19 to 46 s each on one H100.", "HSE06 in our DFT code: both charges' relaxations, the points of both curves, and the searches for lower electronic states (190 atoms): 247 s on one H100.", "HSE06 relaxation of the perfect supercell, and band edges in the primitive cell, in our DFT code (190 atoms): 22 s on one H200.", "HSE06 electron–phonon couplings with the band edges in our DFT code (190 atoms): 131 s on one H100.", "DD-r²SCAN in our DFT code: both charges' relaxations, the points of both curves, and the searches for lower electronic states (190 atoms): 335 s on one H100.", "DD-r²SCAN relaxation of the perfect supercell, and band edges in the primitive cell, in our DFT code (190 atoms): 14 s on one H200.", "HISS in our DFT code: both charges' relaxations, the points of both curves, and the searches for lower electronic states (190 atoms): 409 s on one H100.", "HISS relaxation of the perfect supercell, and band edges in the primitive cell, in our DFT code (190 atoms): 28 s on one H200.", "r²SCAN in our DFT code: both charges' relaxations, the points of both curves, and the searches for lower electronic states (190 atoms): 1,030 s on 32 vCPUs (Intel Xeon 6975P-C).", "r²SCAN relaxation of the perfect supercell, and band edges in the primitive cell, in our DFT code (190 atoms): 12 s on 32 vCPUs (AMD EPYC)."]}